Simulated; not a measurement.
{"molecule": "CH3", "what": "The cross section and rate for the ionisation of methyl radical by electrons, with its polarisability, in the gas", "formula": "CH3", "about": "Each species is calculated as one molecule in vacuum, in its lowest form found. Molecules are chosen to fill series, and some have never been made.", "series": ["The ions of hydrocarbon radicals, in the gas", "The ions of the methyl radicals CH2X, in the gas", "The ions of MH3, in the gas", "The ions of CH2X, in the gas", "The ions of CX3, in the gas", "The ions of CHₙ, in the gas", "The ions of CH₃₋ₙFₙ, in the gas", "The ions of CH₃₋ₙClₙ, in the gas", "The ions of CH₃₋ₙBrₙ, in the gas", "The ions of CH₃₋ₙIₙ, in the gas"], "method": {"structure": "The lowest form found of the neutral, a doublet, from starts that the learned potential OrbMol-v2 proposed. It was relaxed in ωB97X-D3(BJ), in PySCF.", "cross_section": "The binary-encounter-Bethe (BEB) model of Kim and Rudd (Phys. Rev. A 50, 3954), a formula with no fitted constant, on the binding and kinetic energies of Hartree–Fock orbitals from PySCF 2.15.1. Those are in def2-TZVP. The level with the largest share (100%) of the orbital that ωB97X-D3(BJ)'s ion lacks is moved to ωB97M-V's vertical ionisation energy, as is any that lies above that, and the others keep Hartree–Fock's energies, which are often too deep. The rates depend strongly on those levels, so they're rougher than the peak. It's the total over all the ions that a collision gives, but leaves out excitation followed by autoionisation. Orbitals of like energies are listed together.", "on_G₀W₀'s_levels": "The same sum, on ωB97X-D3(BJ)'s orbitals in that basis, with their binding energies from PySCF's G₀W₀ (density-fitted, by analytic continuation), and with no level moved. Each estimates a band of the photoelectron spectrum, without spin–orbit coupling, though beyond about 20 eV a real band often breaks up into satellites. Levels that DFT puts deeper than 40 eV only keep DFT's energies, and are marked so. A level's make-up is Löwdin's, in the free atoms' orbitals. Each spin has levels of its own, which only roughly stand for the ion's multiplets.", "dipole_and_polarisability": "ωB97M-V without its VV10 term, in PySCF, with all electrons in x2c-TZVPPall and diffuse functions. The polarisability is the electronic part alone, from the dipole in small static fields."}, "checks_against_measurements": ["On 13 measured peak cross sections of main-group molecules (etchants, CO2 and halides of Si, Ga, Ge and Sn), BEB on Hartree–Fock's levels is off by a mean of 1.54 Å² (20.6%), and it misses the limits that were set beforehand (20% in values, 50% in their differences, and 85% of those with the right sign). Its mean signed error is -9.8%, and its largest is 3.71 Å². Its differences between related molecules are 38% off, and 10 of the 11 that are clearly not zero have the right sign. On those 13, BEB on G₀W₀'s levels is off by 22.7%, and misses the limits too. On 7 more (alcohols, oxides of nitrogen and C2H2), which are too few to judge, the two are off by 12.5% and 20.6%, or 16.1% and 19.5% with a rough value for SiMe4.", "The rates, and the cross sections away from the peak, aren't checked.", "On 240 measured photoelectron bands up to 20 eV, of 50 small closed-shell molecules with no metal (matched in order), G₀W₀ is off by a mean of 0.24 eV (1.6%) and at most 1.0 eV, which passes the limit of 3% that was set beforehand. On 58 measured first bands of closed shells, many with heavy atoms, G₀W₀ is off by a mean of 0.15 eV (1.3%) and at most 0.5 eV, which passes the limit of 3% that was set beforehand. Radicals' aren't checked.", "On 16 measured polarisabilities (of hydrides, halides, three metallocenes and OsO4), ωB97M-V is off by a mean of 0.31 Å³ (3.6%), which passes the limit of 6% that was set beforehand, as do its trends. It had no case like this one, so this counts as unchecked."], "vertical_ionisation_energy_eV": {"ωB97M-V": 9.7, "PBE0-D3(BJ)": 9.96, "r²SCAN-D4": 10.12, "B2GP-PLYP-D3(BJ)": 9.73, "CCSD(T)": 9.77}, "Hartree–Fock_orbitals_[binding_eV,kinetic_eV,electrons]": [[10.5, 29.9, 1, "moved to the ionisation energy"], [15.4, 25.9, 2], [15.8, 26.8, 2], [23.3, 32.8, 1], [25.8, 35.6, 1], [305.4, 435.9, 2]], "BEB_cross_section_Å²": {"10 eV": 0.0217, "12 eV": 0.174, "15 eV": 0.38, "20 eV": 1.06, "30 eV": 2.1, "50 eV": 2.97, "70 eV": 3.14, "100 eV": 3.04, "200 eV": 2.38, "500 eV": 1.38, "1000 eV": 0.832}, "its_peak": {"eV": 72, "Å²": 3.14}, "BEB_rate_coefficient_for_Maxwellian_electrons_m³_per_s": {"kT = 2 eV": {"value": 8e-17, "with_the_methods'_highest_and_lowest_ionisation_energies": [6.2e-17, 8e-17]}, "kT = 3 eV": {"value": 6.1e-16, "with_the_methods'_highest_and_lowest_ionisation_energies": [5.2e-16, 6.1e-16]}, "kT = 5 eV": {"value": 3.9e-15, "with_the_methods'_highest_and_lowest_ionisation_energies": [3.6e-15, 3.9e-15]}, "kT = 10 eV": {"value": 2.1e-14, "with_the_methods'_highest_and_lowest_ionisation_energies": [2e-14, 2.1e-14]}}, "on_G₀W₀'s_levels": {"G₀W₀_levels_[binding_eV,kinetic_eV,electrons,make-up]": [[9.7, 30.2, 1, "99% C 2p"], [15.1, 26.6, 2, "57% C 2p, 39% H 1s"], [15.4, 27.2, 2, "58% C 2p, 37% H 1s"], [21.9, 34.4, 1, "52% C 2s, 46% H 1s"], [23.3, 36.0, 1, "56% C 2s, 42% H 1s"], [279.6, 435.5, 2, "99% C 1s", "DFT's"]], "BEB_cross_section_Å²": {"10 eV": 0.0185, "12 eV": 0.168, "15 eV": 0.372, "20 eV": 1.11, "30 eV": 2.21, "50 eV": 3.09, "70 eV": 3.26, "100 eV": 3.15, "200 eV": 2.46, "500 eV": 1.43, "1000 eV": 0.859}, "its_peak": {"eV": 72, "Å²": 3.26}, "BEB_rate_coefficient_for_Maxwellian_electrons_m³_per_s": {"kT = 2 eV": 7.9e-17, "kT = 3 eV": 6.2e-16, "kT = 5 eV": 4.1e-15, "kT = 10 eV": 2.2e-14}, "agreement": "Its first level, at 9.74 eV, is within 1% of ωB97M-V's vertical ionisation energy. Its peak is 4% above that on Hartree–Fock's levels, and its rate at kT = 3 eV is 2% above theirs."}, "in_ωB97M-V": {"dipole_moment_D": 0.0, "mean_polarisability_Å³": 2.44}, "atoms_in_ωB97X-D3(BJ)_Å": "C 0.000 0.000 0.000; H 0.548 -0.642 -0.675; H -0.045 1.064 -0.184; H -0.503 -0.422 0.859", "run_times": ["ωB97X-D3(BJ) relaxations of a neutral species, with its vibrations, and its single points in four functionals and with spin–orbit coupling, and its ions at that structure, its Hartree–Fock orbitals and its dipole in small fields, in PySCF (4 atoms): 35 s on 4 vCPUs (AMD EPYC).", "ωB97X-D3(BJ) single points of a neutral and its cation, with the neutral's Hartree–Fock orbitals and G0W0 levels, in PySCF (4 atoms): 5 s on 4 vCPUs (Intel Xeon)."]}